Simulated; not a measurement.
{"formula": "KAgF4", "space_group": "I4/mcm", "property": "relaxed structure and formation energy", "method": {"name": "r²SCAN", "program": "dft", "known_error": "On oxides and halides in our tests, it missed measured formation enthalpies by 0.07 eV per atom and volumes by 1% on average. Its competing phases and elements may have used one too. Put on one zero, their energies agreed within 0.13 meV per atom in nine of ten, but about one magnetic run in fifty ended in another state."}, "notes": ["A learned potential took the relaxation's first steps, and DFT finished it. No distortion of lower symmetry was looked for, except any that an order of spins or orbitals brings, so the crystal may be unstable against one.", "The hull is built from a list of measured and predicted phases of these elements, in the same method. Most of those were relaxed by a learned potential and then loosely by DFT, which in a few left the potential's cell as it was.", "In our tests the cohesive energies of 22 transition metals missed by 0.4 eV per atom on average, and a compound carries its elements' errors in proportion.", "The formation energy is relative to bcc K, fcc Ag and F₂ molecules.", "In our tests on oxides and fluorides of Cu or Ag that is beyond divalent, the gap in r²SCAN was typically 45 to 65% narrower than HSE06's, which may itself be too wide."], "values": {"formation_energy_eV_per_atom": -1.927, "energy_above_hull_meV_per_atom": 0, "cohesive_energy_eV_per_atom": 3.13, "band_gap_eV": 2.2, "gap_is_direct": false, "least_direct_gap_eV": 2.28, "density_g_per_cm3": 3.75, "volume_Å3_per_atom": 16.44, "magnetic_order": "none", "dimensions_of_bonding": 3, "is_polar": false, "nearest_neighbours_Å": {"Ag–F": 1.92, "K–F": 2.68}, "neighbours": {"K": "8 F at 2.68 Å [KF₈ square antiprism]", "Ag": "4 F at 1.92 Å [AgF₄ square]", "F": "1 Ag at 1.92 Å and 2 K at 2.68 Å"}, "lowest_mixture_of_other_formulas": [{"formula": "KAg2F6", "space_group": "P4/mmm", "share_of_atoms": 0.5, "formation_energy_eV_per_atom": -1.691, "structure_is_from": "Alexandria"}, {"formula": "K2AgF6", "space_group": "C2/m", "share_of_atoms": 0.5, "formation_energy_eV_per_atom": -2.013, "structure_is_from": "Alexandria"}], "energy_above_that_mixture_meV_per_atom": -75}, "measured": ["Measured at an unlisted temperature: a = 5.847 Å and c = 11.553 Å (European Journal of Solid State Inorganic Chemistry 28, 1335, 1991; COD 4027806). The relaxed volume is 0.1% smaller. In the measured cell, the relaxed fractional coordinates put every atom within 0.05 Å of its measured place.", "Measured: density 3.81 g/cm³ (KBrF4 type, powder, X-ray density).", "Measured: volume 16.46 Å³/atom (diffraction)."], "structure": {"cell": {"a": 5.821, "c": 11.643}, "sites": [["K", "4a", 0, 0, 0.25], ["Ag", "4d", 0, 0.5, 0], ["F", "16l", 0.1679, 0.6679, 0.1146]], "relaxed_in": "r²SCAN", "before_relaxation": {"source": "a measured one from the Crystallography Open Database", "space_group": "I4/mcm", "cell": {"a": 5.847, "c": 11.553}, "sites": [["K", "4a", 0, 0, 0.25], ["Ag", "4d", 0, 0.5, 0], ["F", "16l", 0.1626, 0.6626, 0.1142]]}}, "notes_on_the_results": {"notes": ["No other structure of this formula was found to lie lower.", "The relaxed crystal is itself among the listed phases, one from the Materials Project, and the Materials Project or the COD lists a sample in its space group.", "No moments survive from a start with parallel spins.", "The band gap is indirect, from the zone-boundary point k = (0, 0, 1) to the zone-boundary point k = (0.5, 0.5, 0). The least direct gap lies at the zone-boundary point k = (0.5, 0.5, 0). Here k is in the reciprocal axes of the conventional cell."]}, "run_times": {"relaxation_and_ground_state": ["The learned potential PET-MAD, first guess at the structure, which DFT may not use (12 atoms): 26 s on 4 vCPUs (Intel Xeon).", "r²SCAN single point, 2 runs (12 atoms): 10 s (75 k-points, spin-polarised) and 10 s (200 k-points) on 4 vCPUs (Intel Xeon).", "r²SCAN relaxation (12 atoms, 75 k-points, 6 steps): 3 s on one H100 GPU.", "r²SCAN single point with band energies, 2 runs (12 atoms, 75 k-points): 6 s (bands at 21 k-points) and 7 s (bands at 50 k-points) on 4 vCPUs (Intel Xeon 6975P-C).", "Together these used 3.9 vCPU-minutes and 3 s of an H100."]}}